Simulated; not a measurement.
{"formula": "Bi2SnTe4", "space_group": "R-3m", "property": "one free layer's structure and bands, and the energy to peel it off the crystal", "method": {"name": "r²SCAN+rVV10, with HSE06 for the gap that is marked so", "program": "dft", "known_error": "In our tests its exfoliation energies lay within the wide scatter of measurements for three crystals and 35% under the one measurement for a fourth, the gaps of 11 monolayers were on average a fifth narrower than tunnelling spectra give on a substrate (which itself narrows them), and the ionisation energies of three dichalcogenides were within 0.15 eV of the usual values on a substrate, so that with the narrow gaps their affinities came out 0.4 to 0.6 eV too large, while wide-gap BN's ionisation energy was 1.5 eV too small. Those tests were all without HSE06."}, "notes": ["The layer's other figures leave out spin–orbit coupling.", "The shortest contact between the crystal's layers is Te–Te.", "The layer was relaxed with about 14 Å of vacuum between its images, keeping its symmetry, and wasn't tested for distortions or unstable vibrations. Its cell is converged to about 0.3% by its stress, with any steps made between relaxations in fixed cells.", "The space group and the ground state are the bulk crystal's, as are the sizes of the errors in the later notes, though their warnings about the method hold for the layer too.", "The remaining notes are on the crystal's structure and ground state.", "Without spin–orbit coupling, the gap in r²SCAN+rVV10 of a compound of Pb, Bi or Po can be far wider than the real one, as it is in PbTe and Bi₂Te₃.", "With spin–orbit coupling a gap in r²SCAN+rVV10 is usually too narrow, so it needn't be nearer the real one than the gap without."], "caution": "Some of these results are doubtful; see the notes after them.", "values": {"exfoliation_energy_meV_per_Å2": 18.9, "exfoliation_energy_meV_per_atom": 46, "layer_band_gap_eV": 0.96, "layer_gap_is_direct": null, "layer_least_direct_gap_eV": 1.05, "layer_least_direct_gap_at": "a point 0.1 of the way from Γ to M", "layer_band_gap_hse06_eV": 1.09, "layer_band_gap_with_spin_orbit_eV": 0.23, "layer_ionisation_energy_eV": 5.22, "layer_electron_affinity_eV": 4.27, "layer_magnetic_order": "none", "layer_thickness_between_outermost_nuclei_Å": 11.23, "layer_strain_when_freed_percent": -0.4, "layer_spacing_in_the_crystal_Å": 14.13, "shortest_contact_between_layers_Å": 3.89}, "structure": {"free_layer": {"layer_group_in_its_standard_setting": "p-3m1", "cell": {"a": 4.398, "b": 4.398, "gamma": 120.0}, "columns": ["element", "x", "y", "height_Å"], "atoms": [["Bi", 0.6667, 0.3333, -3.918], ["Bi", 0.3333, 0.6667, 3.918], ["Sn", 0.0, 0.0, 0.0], ["Te", 0.0, 0.0, -5.614], ["Te", 0.3333, 0.6667, -1.858], ["Te", 0.6667, 0.3333, 1.858], ["Te", 0.0, 0.0, 5.614]], "relaxed_in": "r²SCAN+rVV10"}, "bulk_crystal": {"cell": {"a": 4.416, "c": 42.382}, "sites": [["Bi", "6c", 0, 0, 0.4253], ["Sn", "3a", 0, 0, 0], ["Te", "6c", 0, 0, 0.132], ["Te", "6c", 0, 0, 0.2897]], "relaxed_in": "r²SCAN+rVV10", "starting_structure": "a calculated one from the Materials Project"}}, "ground_state": {"method": "r²SCAN+rVV10", "program": "dft", "energy_above_hull_meV_per_atom": 0, "magnetic_order": "none"}, "notes_on_the_results": {"notes": ["The layer's gap comes out indirect, with its valence top at a point 0.1 of the way from Γ to K and its conduction bottom at Γ, but by under 0.1 eV, too little for the method to settle.", "In HSE06, by the DFT code, at the same positions and without spin–orbit coupling, the layer's gap is 1.09 eV, indirect by 0.14 eV. The crystal's gap in HSE06 is 0.83 eV.", "In the DFT code's r²SCAN+rVV10, the layer's gap is 0.23 eV with spin–orbit coupling and 0.96 eV without. The gaps alone don't show whether it has inverted the bands.", "The remaining notes are on the crystal's structure and ground state.", "Learned potentials relaxed some other structures of this formula and put them higher, and DFT didn't calculate them, so one may still be lower."]}, "run_times": {"this_property": ["r²SCAN+rVV10 single point, 7 runs (7 atoms): from 9 s (49 k-points, cell with vacuum) to 16 s (147 k-points) on 4 vCPUs (AMD EPYC), summing to 85 s.", "r²SCAN+rVV10 single point (7 atoms, 147 k-points): 8 s on 16 vCPUs (AMD EPYC).", "r²SCAN+rVV10 relaxation in a fixed cell, 3 runs (7 atoms, 49 k-points, cell with vacuum): from 13 s (5 steps) to 16 s (4 steps) on 4 vCPUs (AMD EPYC), summing to 44 s.", "r²SCAN+rVV10 single point with band energies, 2 runs (7 atoms, bands at 51 k-points, cell with vacuum): 7 s (27 k-points) and 9 s (36 k-points) on 16 vCPUs (AMD EPYC).", "r²SCAN+rVV10 single point with band energies, 6 runs (7 atoms, cell with vacuum): from 9 s (27 k-points, bands at 19 k-points) to 22 s (27 k-points, bands at 43 k-points) on 4 vCPUs (AMD EPYC), summing to 99 s.", "HSE06 single point with band energies, 2 runs (7 atoms): 28 s (100 k-points, bands at 6 k-points) and 31 s (36 k-points, bands at 5 k-points, cell with vacuum) on 16 vCPUs (AMD EPYC).", "r²SCAN+rVV10+SOC single point with band energies, 2 runs (7 atoms, 25 k-points, cell with vacuum): 16 s (bands at 11 k-points) and 16 s (with a search for the band edges over many further k-points) on 16 vCPUs (AMD EPYC).", "Together these used 46 vCPU-minutes."]}}